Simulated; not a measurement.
{"formula": "Li2Mg2RuPdSn2", "space_group": "P-4m2", "property": "Bader charges", "method": {"name": "r²SCAN, with Bader's analysis of the density", "program": "our DFT code", "known_error": "In our tests on over 100 crystals, our DFT code's and VASP's mean charges of an element differed by 0.01 e in the median, and by about 0.3 e at most, in perchlorates, where our DFT code's match a calculation with all the electrons."}, "notes": ["A Bader charge is not an oxidation state: in a salt it's usually smaller, and in an alloy it also counts how the atoms share the space.", "Our own script averages the atoms' charges, and gives any maximum of the density on a bond between two like atoms of a non-metal or metalloid to those atoms.", "Electrons between the atoms, as in an electride, count as an atom's unless the density has a maximum there.", "The values leave out spin–orbit coupling."], "structure": {"cell": {"a": 4.535, "c": 6.435}, "sites": [["Li", "1a", 0, 0, 0], ["Li", "1c", 0.5, 0.5, 0.5], ["Mg", "2g", 0, 0.5, 0.2501], ["Ru", "1b", 0.5, 0.5, 0], ["Pd", "1d", 0, 0, 0.5], ["Sn", "2g", 0, 0.5, 0.7615]], "relaxed_in": "r²SCAN", "starting_structure": "a calculated one from the Open Quantum Materials Database"}, "values": {"mean_charges_e": {"Li": 0.85, "Mg": 1.54, "Ru": -1.88, "Pd": -1.66, "Sn": -0.62}, "mean_basin_volumes_Å3": {"Li": 3.4, "Mg": 6.3, "Ru": 29.1, "Pd": 28.2, "Sn": 27.8}}, "ground_state": {"method": "r²SCAN", "program": "our DFT code", "energy_above_hull_meV_per_atom": 12, "magnetic_order": "none"}, "run_times": {"this_property": ["Our DFT code, r²SCAN single point with Bader charges (8 atoms, 640 k-points): 36 s on 4 vCPUs (Intel Xeon)."]}}